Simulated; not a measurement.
{"formula": "IrSn2", "space_group": "Fm-3m", "property": "the formation energy and the cohesive energy", "method": {"name": "the RPA on formation and cohesion, starting from the crystal as relaxed in r²SCAN", "program": "VASP 6.6.1", "as_run": ["VASP calculated the energy by the RPA, with exact exchange, on r²SCAN's orbitals, for the structure that r²SCAN relaxed, and moved no atom."], "by_quantity": ["formation energy: RPA; from white Sn", "cohesive energy: RPA"], "in_general": "Exact exchange plus correlation in the random-phase approximation (RPA), on r²SCAN's orbitals, for the relaxed crystal, its elements and most free atoms, without vibrations. It takes metals and magnets. In our tests it missed 41 measured formation enthalpies by 0.05 eV per atom on average, and r²SCAN by 0.07. Twelve light insulators' cohesive energies were 0.1 to 0.4 eV per atom below the measurements in Goldzak et al. (2022). VASP gives the exchange and correlation energies. In a second check, our DFT code repeats them for the crystal and most elements, but no free atom. Our own scripts combine and extrapolate runs with several cutoffs, k-meshes, boxes and frozen cores.", "caveats": ["The error is judged from the changes with the k-mesh and from tests against a second program. The cohesive energy's error also has an allowance for the free atoms, which is largest, and partly a guess, for an open d shell. Both errors leave out the RPA's own error.", "The RPA's orbitals, r²SCAN's and not PBEsol's, were chosen here partly because they matched measured energies and volumes slightly better, in tests that may have included this crystal."]}, "notes": ["VASP calculated the energy by the RPA, with exact exchange, on r²SCAN's orbitals, for the structure that r²SCAN relaxed, and moved no atom.", "The error is judged from the changes with the k-mesh and from tests against a second program. The cohesive energy's error also has an allowance for the free atoms, which is largest, and partly a guess, for an open d shell. Both errors leave out the RPA's own error. Between two forms of one formula the elements cancel, which usually leaves an error of 0.01 to 0.025 eV per atom. The calculations went as far as 216 k-points for IrSn₂."], "structure": {"cell": {"a": 6.367}, "sites": [["Ir", "4a", 0, 0, 0], ["Sn", "8c", 0.25, 0.25, 0.25]], "relaxed_in": "r²SCAN", "starting_structure": "a measured one from the Crystallography Open Database"}, "values": {"formation_energy_by_the_RPA_in_eV_per_atom": "-0.36 (from white Sn)", "cohesive_energy_by_the_RPA_in_eV_per_atom": 4.96}, "notes_on_the_results": {"notes": ["Formation energy by the RPA: −0.36 ± 0.03 eV per atom, from fcc Ir (space group Fm-3m) and white Sn (space group I4_1/amd), whose energies were found beforehand. Solid Ir and Sn are as r²SCAN+rVV10 relaxed them.", "r²SCAN itself gives a formation energy of −0.298 eV per atom, from grey Sn (space group Fd-3m). From the RPA's forms of the elements it would give about −0.38.", "Cohesive energy by the RPA: 4.96 ± 0.11 eV per atom, from free atoms, without zero-point motion. For comparison, it gives 7.2 ± 0.3 for fcc Ir and 3.28 for white Sn, in eV per atom.", "r²SCAN itself gives a cohesive energy of 4.85 eV per atom. On the same structure as the RPA, exact exchange alone gives 1.6 eV per atom. All of these leave out spin–orbit coupling, which lowers a free atom of Ir or Sn, whose shell is open. That alone would make a measured cohesive energy lower, by up to about 0.45 eV per atom."], "on_the_method": {"uncertainty_of_the_calculation": {"formation energy": "0.03 eV per atom", "cohesive energy": "0.11 eV per atom"}}}, "run_times": {"this_calculation": ["Choice of k-meshes: 1 s on 4 vCPUs (Intel Xeon).", "VASP, r²SCAN ground state (3 atoms, 18×18×18 k-mesh): 65 s on 16 vCPUs (AMD EPYC).", "VASP, RPA@r²SCAN total energy with its ground state (3 atoms, 3×3×3 k-mesh, 400 eV cutoff, all bands, 267 eV response cutoff): 7.6 min on 16 vCPUs (AMD EPYC).", "VASP, EXX@r²SCAN energy with its ground state, 2 runs (3 atoms, 3×3×3 k-mesh): 21 to 32 s each on 16 vCPUs (AMD EPYC).", "VASP, RPA@r²SCAN total energy at reduced cutoffs with its ground state, 2 runs (3 atoms, 320 eV cutoff, bands to 181 eV, 123 eV response cutoff): 39 s (3×3×3 k-mesh) and 91 s (4×4×4 k-mesh) on 16 vCPUs (AMD EPYC).", "VASP, RPA@r²SCAN total energy at reduced cutoffs with its ground state (3 atoms, 6×6×6 k-mesh, 320 eV cutoff, bands to 181 eV, 123 eV response cutoff): 6.6 min on 32 vCPUs (AMD EPYC).", "Together these used 6.7 vCPU-hours."]}}